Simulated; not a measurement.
{"formula": "Na2Te", "space_group": "Fm-3m", "property": "relaxed structure and ground state", "method": {"name": "OFR2", "program": "VASP 6.6.1", "in_general": "The crystal is relaxed with density functional theory in VASP, a plane-wave PAW code, using OFR2, a meta-GGA functional that takes the density's Laplacian in place of the orbitals' kinetic energy, with spin. DFT starts from a learned potential's guess (PET-MAD or PET-OMat) where that lies near the starting structure, and from the starting structure too where the guess goes far. A few collinear magnetic orders are tried wherever a moment survives, and the relaxation keeps the starting symmetry unless such an order lowers it. All this is at 0 K, for perfectly ordered crystals, without zero-point energy, spin–orbit coupling, a Hubbard U or long-range dispersion forces. VASP gives the energies, forces and stresses, and our own optimiser moves the atoms and the cell, with the stress corrected for the finite cutoff. In our tests 14 of 17 magnets with up to four atoms gave a result, for 4 to 38 core-hours each, and most larger ones hadn't after three hours on 16 CPUs. Its stress missed its energy's slope by enough to move the volumes of elemental H, Mn and Fe by 4 to 5%, and its forces on Zr were noisy by up to 0.08 eV/Å. Two elements that it doesn't take here converged in it to energies that seem too low by over 0.1 eV per atom, and a compound could do the same.", "caveats": ["Spin–orbit coupling, which is left out, may narrow this gap. In our tests on 257 tellurides, pooled over methods from PBE and r²SCAN to hybrids and G₀W₀, it took 0.2 eV off the gap in the median, and up to 0.6.", "In our tests this functional took one or more elements, which it isn't run on, to energies that seem too low by over 0.1 eV per atom. A compound could do the same."]}, "values": {"volume_Å3_per_atom": 30.93, "density_g_per_cm3": 3.11, "formation_energy_eV_per_atom": -0.997, "band_gap_eV": 2.44, "least_direct_gap_eV": 2.44, "magnetic_order": "none"}, "structure": {"cell": {"a": 7.187}, "sites": [["Na", "8c", 0.25, 0.25, 0.25], ["Te", "4a", 0, 0, 0]], "relaxed_in": "OFR2", "starting_structure": "a measured one from the Crystallography Open Database", "before_relaxation": {"space_group": "Fm-3m", "cell": {"a": 7.331}, "sites": [["Na", "8c", 0.25, 0.25, 0.25], ["Te", "4a", 0, 0, 0]]}}, "measured": ["Measured at an unlisted temperature: a = 7.331 Å (Klemm et al., Zeitschrift für anorganische und allgemeine Chemie 241, 281, 1939; COD 1538741). Cells that old were often given in kX units, and so may be 0.2% too short. The relaxed volume is 5.8% smaller."], "notes_on_the_results": {"notes": ["Relaxed Na₂Te: space group Fm-3m, 3 atoms in the primitive cell, 30.93 Å³ per atom, 3.11 g/cm³", "Neighbours: Na has 4 Te at 3.11 Å [NaTe₄ tetrahedron]. Te has 8 Na at 3.11 Å [TeNa₈ cube]. The shortest Na–Na distance is 3.59 Å.", "Formation energy: −0.997 eV per atom, from bcc Na (space group Im-3m) and trigonal Te (space group P3_121).", "Magnetism: no moments survive from a start with parallel spins.", "Band gap (OFR2): 2.44 eV, direct, at Γ. Spin–orbit coupling, which is left out, may narrow this gap. In our tests on 257 tellurides, pooled over methods from PBE and r²SCAN to hybrids and G₀W₀, it took 0.2 eV off the gap in the median, and up to 0.6."]}, "run_times": {"this_calculation": ["The learned potential PET-MAD, first guess at the structure, which DFT may not use (3 atoms): 10 s on 4 vCPUs (AMD EPYC).", "VASP, OFR2 single point, 2 runs (3 atoms): 62 s (4×4×4 k-mesh, spin-polarised, light settings) and 5.3 min (6×6×6 k-mesh) on 4 vCPUs (AMD EPYC).", "The learned potential PET-OMat, finite-difference Hessian to precondition DFT's relaxation (3 atoms): 12 s on 4 vCPUs (AMD EPYC).", "VASP, OFR2 relaxation (3 atoms, 4×4×4 k-mesh, 4 steps): 29 min on 4 vCPUs (AMD EPYC).", "VASP, OFR2 single point with band energies (3 atoms, 5×5×5 k-mesh, bands at 31 k-points): 2.5 min on 4 vCPUs (AMD EPYC).", "Together these used 2.6 vCPU-hours."]}}